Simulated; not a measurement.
{"formula": "Cu2HgGeTe2S2", "space_group": "Fmm2", "property": "relaxed structure and formation energy", "method": {"name": "r²SCAN", "program": "dft", "known_error": "On compounds other than oxides and halides in our tests, it missed measured formation enthalpies by 0.06 eV per atom and volumes by 1.6% on average. Its competing phases and elements may have used one too. Put on one zero, their energies agreed within 0.13 meV per atom in nine of ten, but about one magnetic run in fifty ended in another state."}, "notes": ["A learned potential took the relaxation's first steps, and DFT finished it. No distortion of lower symmetry was looked for, except any that an order of spins or orbitals brings, so the crystal may be unstable against one.", "The values with spin–orbit coupling rest on a further run, with no atom moved. All the others leave it out.", "The hull is built from a list of measured and predicted phases of these elements, in the same method. Most of those were relaxed by a learned potential and then loosely by DFT, which in a few left the potential's cell as it was.", "In our tests the cohesive energies of 22 transition metals missed by 0.4 eV per atom on average, and a compound carries its elements' errors in proportion.", "The formation energy is relative to fcc Cu, solid Hg, diamond Ge, trigonal Te and orthorhombic S₈.", "Our list of phases has no other structure of this formula, so none was compared.", "r²SCAN puts Cu's and Ag's filled d levels too high, so such a compound's gap is typically 0.6 to 1.1 eV too narrow, and can close."], "caution": "Some of these results are doubtful; see the notes after them.", "values": {"formation_energy_eV_per_atom": -0.213, "energy_above_hull_meV_per_atom": 81, "cohesive_energy_eV_per_atom": 3.04, "band_gap_eV": 0.0, "states_at_fermi_level_per_eV_per_atom": 0.02, "unenhanced_sommerfeld_coefficient_mJ_per_K2_per_mol_of_atoms": 0.05, "density_g_per_cm3": 6.18, "volume_Å3_per_atom": 24.16, "magnetic_order": "none", "formation_energy_with_spin_orbit_eV_per_atom": -0.214, "band_gap_with_spin_orbit_eV": 0.0, "states_at_fermi_level_with_spin_orbit_per_eV_per_atom": 0.008, "dimensions_of_bonding": 3, "is_polar": true, "nearest_neighbours_Å": {"Ge–S": 2.29, "Cu–S": 2.33, "Cu–Te": 2.57, "Hg–S": 2.71}, "neighbours": {"Cu": "2 S at 2.33 Å (129° apart) and 2 Te at 2.57 Å [CuS₂Te₂ tetrahedron, angles 103 to 129°]", "Hg": "2 S at 2.71 Å and 2 Te at 2.76 Å [HgS₂Te₂, with angles of 108 and 115°]", "Ge": "2 S at 2.29 Å (108° apart) and 2 Te at 2.59 Å [GeS₂Te₂ tetrahedron, angles 97 to 113°]", "Te": "2 Cu at 2.57 Å, 1 Ge at 2.59 Å and 1 Hg at 2.76 Å", "S": "1 Ge at 2.29 Å, 2 Cu at 2.33 Å and 1 Hg at 2.71 Å"}, "shortest_distances_of_other_pairs_Å": {"Cu–Ge": 3.77, "Cu–Hg": 3.83}, "lowest_mixture_of_other_formulas": [{"formula": "Cu5Ge2S7", "space_group": "C2", "share_of_atoms": 0.5, "formation_energy_eV_per_atom": -0.427, "structure_is_by_analogy": true}, {"formula": "HgTe", "space_group": "F-43m", "share_of_atoms": 0.25, "formation_energy_eV_per_atom": -0.2, "structure_is_from": "the Materials Project"}, {"formula": "Cu5Ge2Te7", "space_group": "C2", "share_of_atoms": 0.2, "formation_energy_eV_per_atom": -0.136, "structure_is_by_analogy": true}, {"formula": "GeTe", "space_group": "R-3m", "share_of_atoms": 0.05, "formation_energy_eV_per_atom": -0.066, "structure_is_from": "Alexandria"}], "energy_above_that_mixture_meV_per_atom": 81}, "structure": {"cell": {"a": 8.285, "b": 8.332, "c": 11.199}, "sites": [["Cu", "8b", 0.25, 0.25, 0], ["Hg", "4a", 0, 0, 0.2197], ["Ge", "4a", 0, 0, 0.7109], ["Te", "8c", 0, 0.2322, 0.8642], ["S", "8d", 0.2231, 0, 0.5901]], "relaxed_in": "r²SCAN", "before_relaxation": {"source": "a calculated one from the Open Quantum Materials Database", "space_group": "Fmm2", "cell": {"a": 8.387, "b": 8.388, "c": 11.308}, "sites": [["Cu", "8b", 0.25, 0.25, 0], ["Hg", "4a", 0, 0, 0.2224], ["Ge", "4a", 0, 0, 0.7115], ["Te", "8c", 0, 0.2315, 0.8675], ["S", "8d", 0.2239, 0, 0.5914]]}}, "notes_on_the_results": {"notes": ["The states at the Fermi level are averaged over about 0.1 eV. The mesh of k-points doesn't resolve so few, so they and the Sommerfeld coefficient are only rough.", "Through its 2 Te and 2 S, Cu shares corners with 4 Cu (Cu–Te/S–Cu 107 to 127°), 4 Hg and 4 Ge. Through its 2 Te and 2 S, Hg shares corners with 8 Cu and 4 Ge. Through its 2 Te and 2 S, Ge shares corners with 8 Cu and 4 Hg.", "No lower state came from starting with parallel spins.", "It has no gap, as the valence and conduction bands overlap, by at least 0.08 eV.", "With spin–orbit coupling it has no gap, as the valence and conduction bands overlap by at least 0.06 eV. Without it there is none, as they overlap by at least 0.08 eV. The two overlaps come from different k-points, so a change in them needn't all be the coupling's."]}, "run_times": {"relaxation_and_ground_state": ["The learned potential PET-MAD, first guess at the structure, which DFT may not use (8 atoms): 11 s on 4 vCPUs (AMD EPYC).", "r²SCAN single point, 6 runs (8 atoms): from 9 s (6×6×6 k-mesh, light settings) to 42 s (432 k-points) on 4 vCPUs, summing to 1.7 min.", "r²SCAN relaxation (8 atoms, 200 k-points, 6 steps): 26 s on 16 vCPUs (Intel Xeon).", "r²SCAN single point with band energies, 2 runs (8 atoms, 245 k-points): 14 s (bands at 8 k-points) and 34 s (bands at 183 k-points) on 4 vCPUs.", "r²SCAN single point with band energies (8 atoms, 245 k-points, bands at 601 k-points): 45 s on 16 vCPUs (Intel Xeon).", "r²SCAN single point with density of states (8 atoms, 5×5×5 k-mesh, 10×10×10 k-mesh for the density of states): 58 s on 4 vCPUs (Intel Xeon).", "r²SCAN+SOC single point with density of states (8 atoms, 5×5×5 k-mesh, 10×10×10 k-mesh for the density of states): 8 s on one H100 GPU.", "r²SCAN+SOC single point with band energies (8 atoms, 5×5×5 k-mesh, bands at 9 k-points): 42 s on 4 vCPUs (Intel Xeon 6975P-C).", "Together these used 36 vCPU-minutes and 8 s of an H100."]}}